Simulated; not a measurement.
{"formula": "Cu4GeP8", "space_group": "I4_1/a", "property": "spin–orbit splittings at the band edges", "method": {"name": "r²SCAN with spin–orbit coupling", "program": "dft", "known_error": "In our tests on 11 semiconductors with no atom heavier than tellurium, r²SCAN's split-off energies were typically 5% under the measured ones (in Carrier and Wei, arXiv:cond-mat/0403409), while its gaps are usually too narrow, and its spin splittings have had only one test against measurement (Sakano et al., arXiv:1205.3005)."}, "notes": ["The bands, and so the gap, were made self-consistent with spin–orbit coupling, with no atom moved.", "The crystal has an inversion, which with time reversal keeps every level twofold, so no band's spins are split.", "Coordinates of k are in the reciprocal axes of the conventional cell.", "The remaining notes are on the crystal's structure and ground state.", "The gap in r²SCAN is typically 20 to 30% too narrow, by our tests."], "structure": {"origin_choice": 2, "cell": {"a": 12.269, "c": 5.708}, "sites": [["Cu", "16f", 0.0112, 0.0456, 0.6911], ["Ge", "4a", 0, 0.25, 0.125], ["P", "16f", 0.0914, 0.1333, 0.3782], ["P", "16f", 0.1536, 0.478, 0.1022]], "relaxed_in": "r²SCAN", "starting_structure": "a guess, made by putting other elements into another crystal's structure, and relaxing or resizing it with learned potentials"}, "values": {"r²SCAN_gap_without_the_coupling_eV": 1.37, "r²SCAN_gap_with_the_coupling_eV": 1.36, "valence_top_at": "near k = (0.96, 0, 0.24)", "conduction_bottom_at": "near k = (0.01, 0, 0.37)", "valence_spin_splitting_meV": 0, "valence_spin_splitting_coefficient_α_eV_Å": 0, "conduction_spin_splitting_meV": 0, "conduction_spin_splitting_coefficient_α_eV_Å": 0}, "ground_state": {"method": "r²SCAN", "program": "dft", "energy_above_hull_meV_per_atom": 14, "magnetic_order": "none"}, "notes_on_the_results": {"notes": ["Without the coupling, neither edge is a threefold level that lies clear of the other bands, so no split-off energy is given."]}, "run_times": {"this_property": ["r²SCAN+SOC single point with band energies (26 atoms, 24 k-points, with a search for the band edges over many further k-points): 31 s on 16 vCPUs (AMD EPYC)."]}}